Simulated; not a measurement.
{"formula": "Y2VZnN", "space_group": "P4/mmm", "property": "relaxed structure and formation energy", "method": {"name": "r²SCAN", "program": "dft", "known_error": "On magnetic metals in our tests, it missed measured formation enthalpies by 0.08 eV per atom and volumes by 2% on average. Its competing phases and elements may have used any of our builds. Put on one zero, their energies agreed within 0.13 meV per atom in nine of ten, but about one magnetic run in fifty ended in another state."}, "notes": ["A learned potential took the relaxation's first steps, and DFT finished it. No distortion of lower symmetry was looked for, except any that an order of spins or orbitals brings, so the crystal may be unstable against one.", "The hull is built from a list of measured and predicted phases of these elements, in the same method. Most of those were relaxed by a learned potential and then loosely by DFT, which in a few left the potential's cell as it was.", "In our tests the cohesive energies of 22 transition metals missed by 0.4 eV per atom on average, and a compound carries its elements' errors in proportion.", "The states at the Fermi level are averaged over about 0.1 eV.", "Our list of phases has no other structure of this formula, so none was compared.", "r²SCAN can give a metal moments that are too large, or that the real one lacks, and can choose the wrong order."], "values": {"formation_energy_eV_per_atom": -0.878, "energy_above_hull_meV_per_atom": 60, "cohesive_energy_eV_per_atom": 4.71, "band_gap_eV": 0.0, "states_at_fermi_level_per_eV_per_atom": 0.29, "unenhanced_sommerfeld_coefficient_mJ_per_K2_per_mol_of_atoms": 0.68, "density_g_per_cm3": 5.48, "volume_Å3_per_atom": 18.66, "magnetic_order": "ferromagnetic", "kind_of_order_is_decided_in_this_method": true, "net_moment_μB_per_formula_unit": 2.25, "dimensions_of_bonding": 3, "is_polar": false, "nearest_neighbours_Å": {"V–N": 1.94, "Y–N": 2.45, "Y–Zn": 3.13}, "neighbours": {"Y": "2 N at 2.45 Å (180° apart), 4 V at 3.13 Å, 4 Zn at 3.13 Å and 4 Y at 3.47 Å", "V": "2 N at 1.94 Å (180° apart), 8 Y at 3.13 Å and 4 Zn at 3.47 Å", "Zn": "8 Y at 3.13 Å and 4 V at 3.47 Å", "N": "2 V at 1.94 Å (180° apart) and 4 Y at 2.45 Å [NV₂Y₄ octahedron]"}, "shortest_distances_of_other_pairs_Å": {"V–V": 3.87, "Zn–Zn": 3.87}, "lowest_mixture_of_other_formulas": [{"formula": "Y3ZnN", "space_group": "Pnma", "share_of_atoms": 0.333, "formation_energy_eV_per_atom": -0.977, "structure_is_from": "Alexandria"}, {"formula": "YN", "space_group": "Fm-3m", "share_of_atoms": 0.267, "formation_energy_eV_per_atom": -1.959, "structure_is_from": "the Materials Project"}, {"formula": "YZn2", "space_group": "Imma", "share_of_atoms": 0.2, "formation_energy_eV_per_atom": -0.453, "structure_is_by_analogy": true}, {"formula": "V", "share_of_atoms": 0.2}], "energy_above_that_mixture_meV_per_atom": 60}, "structure": {"cell": {"a": 4.91, "c": 3.871}, "sites": [["Y", "2e", 0, 0.5, 0.5], ["V", "1a", 0, 0, 0], ["Zn", "1c", 0.5, 0.5, 0], ["N", "1b", 0, 0, 0.5]], "relaxed_in": "r²SCAN", "before_relaxation": {"source": "a calculated one from the Alexandria database", "space_group": "P4/mmm", "cell": {"a": 4.916, "c": 3.884}, "sites": [["Y", "2e", 0, 0.5, 0.5], ["V", "1a", 0, 0, 0], ["Zn", "1c", 0.5, 0.5, 0], ["N", "1b", 0, 0, 0.5]]}}, "notes_on_the_results": {"notes": ["The formation energy is relative to hcp Y (ferromagnetic in r²SCAN, unlike the real metal; the moments lower that metal by about 40 meV per Y atom), bcc V, hcp Zn and N₂ molecules.", "Its electrons could fill whole bands, but these overlap the next by at least 1.60 eV."]}, "run_times": {"relaxation_and_ground_state": ["The learned potential PET-OMat, first guess at the structure, which DFT may not use (5 atoms): 11 s on 4 vCPUs (Intel Xeon).", "r²SCAN single point, 12 runs: from 6 s (5 atoms, 96 k-points, spin-polarised) to 2.1 min (10 atoms, 192 k-points, spin-polarised, light settings) on 4 vCPUs, summing to 5.8 min.", "r²SCAN single point, 2 runs (spin-polarised): 12 s (20 atoms, 96 k-points, light settings) and 13 s (10 atoms, 8×8×8 k-mesh) on 16 vCPUs (AMD EPYC).", "r²SCAN relaxation (5 atoms, 432 k-points, spin-polarised, 5 steps): 26 s on 4 vCPUs (Intel Xeon).", "r²SCAN relaxation, 2 runs (10 atoms, spin-polarised): 9 s (192 k-points, 5 steps) and 17 s (8×8×8 k-mesh, 4 steps) on 16 vCPUs.", "r²SCAN single point with band energies (5 atoms, 882 k-points, bands at 228 k-points, spin-polarised): 12 s on 16 vCPUs (Intel Xeon).", "Together these used 43 vCPU-minutes."]}}